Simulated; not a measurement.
{"formula": "Sr2PtO4", "space_group": "I4_1/acd", "property": "elastic stiffness", "method": {"name": "r²SCAN, from the stresses under strains of about 1% with the atoms relaxed, at 0 K", "program": "dft", "known_error": "In our tests of r²SCAN on semiconductors and insulators without moments, the bulk modulus was typically 6% from the measured one (167 crystals), and the shear modulus 4%, mostly too high (57)."}, "notes": ["The constants are the independent ones, in Voigt's notation, with x along a and y in the plane of a and b.", "The first three moduli are a polycrystal's, as Hill's means of Reuss's and Voigt's bounds, and they give the sound speeds and the Debye temperature. The hydrostatic bulk modulus is a single crystal's, in the limit of zero pressure. The minimum conductivity is Cahill's estimate of what vibrations alone would carry in the same solid fully disordered, at high temperature, and isn't the crystal's.", "An elastically stable crystal can still have unstable vibrations.", "The values leave out spin–orbit coupling."], "caution": "Some of these results are doubtful; see the notes after them.", "values": {"bulk_modulus_GPa": 136, "shear_modulus_GPa": 29.2, "young_modulus_GPa": 81.8, "poisson_ratio": 0.4, "elastically_stable": true, "elastic_constants_GPa": {"C11": 198, "C12": 127, "C13": 79.3, "C33": 253, "C44": 5.8, "C66": 96.0}, "density_g_per_cm3": 7.34, "hydrostatic_bulk_modulus_GPa": 136, "bulk_modulus_bounds_GPa": [136, 136], "shear_modulus_bounds_GPa": [12.6, 45.8], "universal_anisotropy_index": 13, "bulk_over_shear_modulus": 4.64, "young_moduli_along_x_y_z_GPa": [114, 114, 214], "linear_compressibilities_along_x_y_z_per_TPa": [2.49, 2.49, 2.39], "longitudinal_sound_speed_km_per_s": 4.88, "transverse_sound_speed_km_per_s": 2.0, "mean_sound_speed_km_per_s": 2.26, "debye_temperature_K": 279, "minimum_lattice_thermal_conductivity_W_per_m_K": 0.85}, "structure": {"origin_choice": 2, "cell": {"a": 5.494, "c": 26.05}, "sites": [["Sr", "16d", 0, 0.25, 0.0499], ["Pt", "8a", 0, 0.25, 0.375], ["O", "16d", 0, 0.25, 0.2955], ["O", "16f", 0.1855, 0.4355, 0.125]], "relaxed_in": "r²SCAN", "starting_structure": "a calculated one from the Alexandria database"}, "ground_state": {"method": "r²SCAN", "program": "dft", "energy_above_hull_meV_per_atom": 12, "magnetic_order": "none"}, "notes_on_the_results": {"notes": ["The crystal is so anisotropic that its polycrystal's shear modulus, and what follows from that, is only a rough guide.", "The remaining notes are on the crystal's structure and ground state.", "In our tests on compounds of Rh, Ir, Pd, Pt or Au with oxygen or a halogen, so narrow a gap in r²SCAN was typically 45 to 65% narrower than HSE06's, which may itself be too wide."]}, "run_times": {"this_property": ["r²SCAN relaxation in a fixed cell for the elastic constants, 5 runs (28 atoms, 128 k-points): from 15 s (2 steps) to 51 s (5 steps) on 16 vCPUs (AMD EPYC), summing to 2.9 min.", "r²SCAN single point for the elastic constants (28 atoms, 128 k-points): 22 s on 4 vCPUs (AMD EPYC).", "Together these used 47 vCPU-minutes."]}}